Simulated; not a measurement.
{"formula": "Ba6Ag2AuI3", "space_group": "C2/m", "property": "electric field gradients and quadrupole couplings", "method": {"name": "r²SCAN+rVV10", "program": "dft", "known_error": "In our tests on 74 crystals, 83 quadrupole couplings of various elements lay typically 10% from the measured ones, and within 25% four times in five, though small ones can be far off."}, "notes": ["The gradients are for atoms at rest. Vzz is the tensor's principal value of largest size. A coupling is the size of eQVzz/h, for the isotope's tabulated quadrupole moment Q (Stone, IAEA, INDC(NDS)-0833, 2021). A site's number counts its element's sites in the structure's order. The gradients are calculated with harder PAW data than usual, which can change the gradients at elements other than Au by about a tenth.", "Spin–orbit coupling is left out, which can move the gradients at and beside Au and I. In our tests it moved some heavy elements' by next to nothing, and Bi's in Bi₂Se₃ by over half.", "At Ba1, Ba2, Ag, I1 and I2, a coarser mesh of k-points may change the gradient by up to a quarter, or by 0.04 × 10²¹ V/m² where it is small.", "The remaining notes are on the crystal's structure and ground state.", "r²SCAN+rVV10 puts Cu's and Ag's filled d levels too high, so such a compound's gap is typically 0.6 to 1.1 eV too narrow, and can close."], "caution": "Some of these results are doubtful; see the notes after them.", "values": {"sites": {"Ba1": {"Vzz_1e21_V_per_m2": -4.26, "asymmetry": 0.05, "isotope": "137Ba", "quadrupole_coupling_size_MHz": 24.3, "highest_NQR_line_MHz": 12.2}, "Ba2": {"Vzz_1e21_V_per_m2": -4.38, "asymmetry": 0.05, "isotope": "137Ba", "quadrupole_coupling_size_MHz": 25.0, "highest_NQR_line_MHz": 12.5}, "Ag": {"Vzz_1e21_V_per_m2": -0.96, "asymmetry": 0.1}, "I1": {"Vzz_1e21_V_per_m2": 2.29, "asymmetry": 0.61, "isotope": "127I", "quadrupole_coupling_size_MHz": 38.0, "highest_NQR_line_MHz": 10.7}, "I2": {"Vzz_1e21_V_per_m2": 2.26, "asymmetry": 0.32, "isotope": "127I", "quadrupole_coupling_size_MHz": 37.6, "highest_NQR_line_MHz": 11.1}}}, "structure": {"cell": {"a": 8.101, "b": 14.03, "c": 9.198, "beta": 107.05}, "sites": [["Ba", "4i", 0.2554, 0, 0.7859], ["Ba", "8j", 0.2345, 0.1634, 0.2134], ["Ag", "4g", 0, 0.3335, 0], ["Au", "2a", 0, 0, 0], ["I", "2d", 0, 0.5, 0.5], ["I", "4h", 0, 0.1683, 0.5]], "relaxed_in": "r²SCAN+rVV10", "starting_structure": "a calculated one from the Alexandria database"}, "ground_state": {"method": "r²SCAN+rVV10", "program": "dft", "energy_above_hull_meV_per_atom": 12, "magnetic_order": "none"}, "notes_on_the_results": {"notes": ["At Au, a coarser mesh of k-points changes the gradient by 7%.", "By Löwdin's projections, Au's d orbitals hold 9.67 electrons, and dxy + dx²−y² − (dxz + dyz)/2 − dz² is 0.00, with z along the axis of Vzz. These counts move charge from anions to cations, so they compare only between sites with like neighbours, and to about 0.03 electron. A positive imbalance makes Vzz more positive, but uneven p orbitals, which aren't counted, often outweigh it.", "The remaining notes are on the crystal's structure and ground state.", "No moments are counted, by the atomic spheres and the net moment, but the run that gives the ground state's energy is spin-polarised, which the real crystal may not be. Its spin density's absolute value adds up to 0.07 μB per atom. Other results here may be for a state without spin."]}, "run_times": {"this_property": ["r²SCAN+rVV10 single point with electric field gradients, 2 runs (12 atoms, 800 eV cutoff): 58 s (180 k-points) and 2.1 min (448 k-points) on 16 vCPUs (Intel Xeon).", "r²SCAN+rVV10 single point, 2 runs (12 atoms, 180 k-points, spin-polarised): 78 s to 2.8 min each on 16 vCPUs (Intel Xeon).", "Together these used 1.9 vCPU-hours."]}}